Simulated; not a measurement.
{"property": "core-level binding energies and their shifts (XPS)", "surface": "amorphous SiO₂ with 4.1 OH per nm²", "species": "What this step leaves on the surface.", "step": "Later ligand exchange, on amorphous SiO₂ with 4.1 OH per nm²: first TiBr₄ binds at O–H and loses Br as HBr; and in this step the grafted group loses Br as HBr to another O–H", "equation": "O–H* + O–TiBr₃* → (O)₂TiBr₂* + HBr", "notation": "A star marks what is bound to the surface. The atoms before a grafted atom count the surface's hydrogens that its ligands have taken, and it may be bonded to more.", "molecules": ["TiBr₄, titanium tetrabromide", "HBr, hydrogen bromide"], "structure_from": "r²SCAN+rVV10 in our DFT code relaxed it, after a search with a learned potential. In that functional the step's energy is +0.57 eV, where a negative one is downhill. That doesn't show that the step occurs, and the product may have lower forms.", "series": ["Core levels after a step on several surfaces: first TiBr₄ binds at X–H and loses Br as HBr; and in this step the grafted group loses Br as HBr to another X–H, changing the surface", "Core levels after a step on amorphous SiO₂ with 4.1 OH per nm²: first MBr₄ binds at O–H and loses Br as HBr; and in this step the grafted group loses Br as HBr to another O–H, changing the central atom M", "Core levels after a step on amorphous SiO₂ with 4.1 OH per nm²: first TiL₄ binds at O–H and loses L as HL; and in this step the grafted group loses L as HL to another O–H, changing the ligand L"], "slab": "The slab was cut from a glass that the learned potential PET-MAD-S 1.6 quenched from the melt, and that r²SCAN+rVV10 relaxed to zero stress. Its lower part is held, and the cut bonds there are capped with H or OH. That potential chose which silanols to condense, and annealed the top, and r²SCAN+rVV10 then chose among several forms. Here its cell has 60 O, 29 Si, 10 H, Ti and 2 Br in all, on 1.45 nm², which makes 0.69 of the added species per nm². This is one patch of 1.5 nm² of one glass, whose sites differ from each other and from other patches'. It has strained small rings, and hollows about 5 Å deep. The clean face is metastable, as a rearranged form of a slab of 101 atoms lies about 1.6 eV lower in r²SCAN+rVV10.", "definition": "A binding energy is the energy that takes one electron out of that atom's core shell, with the other electrons relaxed and the nuclei held, as in the main line of an X-ray photoelectron spectrum (XPS). It counts from the clean face's vacuum level, with the substrate's own lines held where they are on the clean face, as spectra are aligned in practice. A measured spectrum counts from the sample's Fermi level, and so lies several eV lower, so it's the distances between the lines here, the substrate's included, that compare with one. A shift is this line less the other, so that a positive one is a higher binding energy. Its initial-state part is the change in the depth of the shell's Kohn–Sham level without a hole, and its final-state part is the rest, which is negative where the hole is better screened. Satellites, multiplets and vibrations are left out.", "method": "Plane-wave PAW DFT in VASP 6.6.1, in r²SCAN, HSE06 and PBEsol, all on that one structure, with a cutoff of 450 eV, real-space projectors, Gaussian smearing of 0.05 eV, the Γ point, and the Coulomb kernel cut off across the vacuum. The PAW files are O, Si_GW, H, Ti_sv and Br_GW. Each energy is the difference of two self-consistent total energies, with and without the hole (ΔSCF). The hole is spherical and has no spin, and the rest of the core is frozen. The runs have no spin. The electron leaves the slab. Our own classical correction turns the thin slab, with a hole in every cell, into a thick solid with one hole. It treats the hole as a charge in a layered dielectric (after Komsa and Pasquarello, Phys. Rev. Lett. 110, 095505, 2013), whose permittivity is the slab's own answer to a field in r²SCAN. With a hole the bands' fillings are held, with few or no empty bands, so VASP's warnings of too few bands and of their order are expected. The energy is minimised until a step gains under 3 meV, or for at most 16 steps (twice, if those still gain over 30), in PBEsol from the ground state's orbitals, and then in each other functional from the last one's. That aims at the state which grows out of the ground state, though where the hole pulls an empty level down, electrons can drift into it. Charges are Bader's, from critic2, and count the hole's own. They're only a rough guide to a shift, since a hole makes its atom's basin swell, and the border between two atoms of one element moves easily. So a species' gain of Bader electrons overstates what the hole draws from the slab, most of all where its atom is bonded to the surface. A bond here is a distance within about 0.4 Å of the sum of two covalent radii.", "scale": "The calculation gives only differences, so each functional is made to match one measured line of each element, which no shift depends on: Ti 2p3/2 at 453.8 eV from the Fermi level in titanium (as given by the X-Ray Data Booklet), with HSE06 made to match r²SCAN on TiCl4 gas instead; Br 3d5/2 at 77.36 eV in HBr gas (as given by Beach, 1985); O 1s at 539.9 eV in H2O gas (as given by Ozaki et al., 2016); Si 2p3/2 at 107.1 eV in SiH4 gas (our estimate from the 107.3 eV that Ozaki et al., 2016 give for Si 2p, which we take for the doublet's centre). ", "known_errors": "Our lab check was on OH, water and small molecules on oxides, half of them on TiO₂. r²SCAN missed 14 measured shifts between two lines of one element in one sample by 0.30 eV on average, or 11% of their mean size (HSE06 by 0.31 eV and PBEsol by 0.29 eV), and by 1.1 at most, and had the right sign in 14 of the 14 of 0.2 eV or more. It missed 4 distances between lines of unlike elements by 0.34 eV on average, or 0.16% (HSE06 by 0.26 eV and PBEsol by 0.53 eV), and by 0.5 at most. That met our own marks. It had no case like this one, with such a species on this sort of substrate, so these values' errors may be larger. A transition metal's own line in a compound is less sure: r²SCAN missed 6 measured shifts of Ti, Cr, Fe and Co between gases by 0.45 eV on average, or 18% (HSE06 by 0.30 eV). The scale of Ti is set in a metallic crystal, and carries over to other materials less well. On such scales r²SCAN's binding energies of gases were off from measurements by -0.1 to +0.1 eV for Sn, -1.2 to -0.3 eV for Ti, -1.1 to -0.3 eV for Cr, +0.3 to +0.4 eV for Fe and +0.2 to +0.9 eV for Co (at most 0.3%), and no other element was tested. A distance between such a line and another element's has that error too, and shifts between like compounds should be surer. On the molecules by which we chose the PAW files, r²SCAN's shifts differed on average from those of all-electron PySCF, whose whole core relaxes, by 0.09 eV for Ti (3%; 3 molecules; 0.10 eV in the final-state part alone), 0.08 eV for Br (3%; 4 molecules; 0.01 eV in the final-state part alone), 0.03 eV for O (2%; 8 molecules; 0.05 eV in the final-state part alone) and 0.18 eV for Si (7%; 6 molecules; 0.11 eV in the final-state part alone). In tests on a few insulators and semiconductors, a line moved by 0.03 eV on average and 0.16 at most with the holes twice as far apart, at the same coverage (21 holes, in PBEsol); by 0.03 eV on average and 0.10 at most with a thicker slab (9 holes, in PBEsol); by 0.01 eV on average and 0.08 at most with a finer k-mesh (15 holes, in PBEsol); by 0.03 eV on average and 0.13 at most with a cutoff of 600 eV and exact projectors (9 holes, in r²SCAN). Between our thin slabs of one compound, the distance of the substrate's own lines from each other varies by up to about 0.4 eV (0.7 in SrTiO₃). No shift of a surface species from a free molecule was checked against measurements, and such a one also has the error of the face's vacuum level. The lines are for this coverage, and include the field of the species in the other cells. In three PBEsol tests outside metals, a quarter of the coverage moved a line by 0.14 to 0.37 eV, or 14 to 27% of the species' change to the vacuum level. A line also depends on its structure: bonds 0.02 Å shorter moved one molecule's Hf 4f by 0.22 eV.", "substrate": {"about": "Its own lines are of a hole on one atom near the clean slab's middle, which is only 5 Å under its outermost atoms, moved by their initial-state shifts to the mean of that element's atoms there.", "binding_energy_eV": {"Si 2p3/2": {"r²SCAN": 108.86, "HSE06": 108.91, "PBEsol": 108.59}, "O 1s": {"r²SCAN": 538.2, "HSE06": 538.17, "PBEsol": 538.16}}, "standard_deviation_of_those_atoms'_levels_in_r²SCAN_eV": {"Si": 0.18, "O": 0.16}, "electronic_permittivity_in_the_slab's_middle_in_r²SCAN": 2.3, "change_of_the_vacuum_level_from_the_clean_face's_in_r²SCAN_eV": 0.08}, "lines": [{"line": "Ti 2p3/2", "atom": "Ti1", "which_is": "Ti in Br2Ti, bonded to 2 Br, and to 2 O of the surface", "atoms_like_it_with_itself": 1, "bond_lengths_ang": {"Br": [2.34, 2.34], "surface O": [1.77, 1.8]}, "height_over_the_clean_face's_outermost_heavy_atom_ang": 0.2, "binding_energy_eV": {"r²SCAN": 463.75, "HSE06": 463.83, "PBEsol": 463.31}, "shifts": [{"from": "free TiBr4's Ti bonded to 4 Br", "eV": {"r²SCAN": -0.4, "HSE06": -0.26, "PBEsol": -0.44}, "initial-state_part_in_r²SCAN_eV": -0.18, "final-state_part_in_r²SCAN_eV": -0.22}], "in_r²SCAN": {"bader_charge_without_and_with_the_hole_e": [2.09, 1.83], "species'_gain_of_bader_electrons_with_the_hole": 0.53, "correction_for_the_hole's_images_already_included_eV": 2.39}}, {"line": "Br 3d5/2", "atom": "Br2", "which_is": "Br in Br2Ti, bonded to Ti", "atoms_like_it_with_itself": 2, "bond_lengths_ang": {"Ti": [2.34]}, "height_over_the_clean_face's_outermost_heavy_atom_ang": 2.5, "binding_energy_eV": {"r²SCAN": 75.18, "HSE06": 75.25, "PBEsol": 75.16}, "shifts": [{"from": "free TiBr4's Br bonded to Ti", "eV": {"r²SCAN": -0.86, "HSE06": -0.83, "PBEsol": -0.89}, "initial-state_part_in_r²SCAN_eV": -0.45, "final-state_part_in_r²SCAN_eV": -0.41}], "in_r²SCAN": {"bader_charge_without_and_with_the_hole_e": [-0.51, 0.16], "species'_gain_of_bader_electrons_with_the_hole": 0.22, "correction_for_the_hole's_images_already_included_eV": 2.52}}, {"line": "O 1s", "atom": "O3", "which_is": "surface O bonded to Si, and to Ti of the species", "atoms_like_it_with_itself": 2, "bond_lengths_ang": {"Si": [1.63], "species Ti": [1.77]}, "height_over_the_clean_face's_outermost_heavy_atom_ang": -0.5, "binding_energy_eV": {"r²SCAN": 537.35, "HSE06": 537.36, "PBEsol": 537.35}, "shifts": [{"from": "the substrate's own line", "eV": {"r²SCAN": -0.85, "HSE06": -0.81, "PBEsol": -0.81}, "initial-state_part_in_r²SCAN_eV": -0.04, "final-state_part_in_r²SCAN_eV": -0.81}], "in_r²SCAN": {"bader_charge_without_and_with_the_hole_e": [-1.34, -0.8], "range_of_the_like_atoms'_initial-state_shifts_from_this_one_eV": [0.0, 0.07], "correction_for_the_hole's_images_already_included_eV": 2.34}}], "agreement_of_the_functionals": {"shifts_whose_sign_they_agree_on": 3, "shifts_whose_sign_they_disagree_on": 0, "their_mean_span": "0.09 eV, or 13% of the shifts' mean size"}, "clean_face's_top_atoms'_binding_energies_in_r²SCAN_eV": ["O bonded to H and Si, 0.0 Å deep: 537.80", "O bonded to H and Si, 0.4 Å deep: 538.92", "O bonded to 2 Si, 2.8 Å deep: 538.15"], "structure": {"about": "In Å, with z along the outward normal. The atoms with lines are numbered, and the rest of the species and the slab's nearest atoms follow.", "cell_ang": [[12.048, 0.0, 0.0], [-0.184, 12.041, 0.0], [0.0, 0.0, 23.0]], "atoms": ["Ti1 0.00 0.00 0.00", "Br2 -0.24 0.31 2.31", "O3 0.95 1.32 -0.70", "Br -2.08 -0.06 -1.08", "Si 2.03 2.02 -1.69", "O 0.86 -1.54 -0.33", "O 3.50 1.53 -1.26", "O 1.68 1.55 -3.22", "O 2.05 3.62 -1.56", "H 1.26 4.18 -1.54", "Si 0.97 -2.57 -1.57", "O 0.78 -1.67 -2.92"]}, "run_times": ["the ground state of a slab in VASP, in PBEsol and then r²SCAN and then HSE06, with its answer to a field (102 atoms): 766 s on 16 vCPUs (Intel Xeon).", "a core hole of a slab in VASP, in PBEsol and then r²SCAN and then HSE06, 3 runs (102 atoms): 473 to 745 s each on 16 vCPUs (AMD EPYC, Intel Xeon)."]}